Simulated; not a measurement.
{"formula": "ThIr3B2", "space_group": "P6/mmm", "property": "Raman spectrum", "method": {"name": "harmonic modes at Γ, from force constants by displacements in r²SCAN", "program": "The DFT code, with our own scripts for the modes and their symmetries", "known_error": "In our tests on 8 metals, half of 23 measured Raman lines were met within 2.1%, but three were 13 to 15% off."}, "notes": ["Only a few kinds of bond are examined in naming a mode's motion, so it may also stretch others.", "The lines' areas aren't calculated.", "The magnetic order has less symmetry than the atoms, and the modes are averaged over its domains, so any splitting that it causes is left out.", "Scattering by magnons is left out.", "The k-points can move a metal's low modes far: in our tests a denser mesh raised one by half in one metal, and made a large imaginary one real in another.", "The vibrations are calculated without spin–orbit coupling, which can shift them with such heavy atoms.", "The remaining notes are on the crystal's structure and ground state.", "A real form can lie above another if it is made at high pressure or temperature. DFT can also misrank two forms, as r²SCAN puts rutile above anatase, and hcp Co above bcc."], "caution": "Some of these results are doubtful; see the notes after them.", "structure": {"cell": {"a": 5.467, "c": 3.231}, "sites": [["Th", "1a", 0, 0, 0], ["Ir", "3g", 0.5, 0, 0.5], ["B", "2c", "1/3", "2/3", 0]], "relaxed_in": "r²SCAN", "starting_structure": "a measured one from the Crystallography Open Database"}, "values": {"lines_allowed_by_symmetry": 1, "strongest_line_cm-1": 513, "strongest_line_percent_of_area": null, "strongest_line_efficiency_1e-9_per_cm_per_sr": null, "total_efficiency_1e-9_per_cm_per_sr": null, "lines": [{"frequency_cm-1": 513, "symmetry": "E2g", "kinetic_energy_and_motion": "B 100%; stretches Ir–B"}], "optical_modes_by_where_symmetry_allows_them": {"Raman": "E2g", "infrared": "2A2u + 3E1u", "neither Raman nor infrared": "B1g + B1u + B2u + E2u"}}, "ground_state": {"method": "r²SCAN", "program": "dft", "energy_above_hull_meV_per_atom": 23, "magnetic_order": "antiferromagnetic", "kind_of_order_is_decided_in_this_method": false}, "notes_on_the_results": {"notes": ["In r²SCAN the crystal has no gap, so any laser would be in resonance.", "A separate calculation of its harmonic spectrum, by frozen waves, found no imaginary mode at its own wavevectors.", "The remaining notes are on the crystal's structure and ground state.", "The crystal lies 23 meV per atom above another structure of this formula, one from our own calculations in space group Ama2.", "The magnetic order is undecided, since the lowest states are too close to rank with confidence. Only some starts reach its moments, and DFT often gives such a metal moments that the real one lacks, so this one's may not be real."]}, "run_times": {"this_property": ["r²SCAN finite-difference Γ-point phonons with their ground state (12 atoms, 528 k-points, spin-polarised): 14 min on 16 vCPUs (Intel Xeon)."]}}